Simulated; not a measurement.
{"formula": "BiOBr", "space_group": "P4/nmm", "property": "the band gap in LAK, TASK, mTASK or HLE17, semilocal stand-ins for a hybrid", "method": {"name": "a meta-GGA made for gaps, starting from the crystal as relaxed in r²SCAN+rVV10", "program": "VASP 6.6.1", "settings": {"functional": "TASK"}, "run_in": "TASK", "in_general": "Each meta-GGA is self-consistent on the ground state's structure and magnetic order, without spin–orbit coupling. In our tests against measured gaps, mean errors for s–p semiconductors and wide-gap insulators were: TASK +0.1 and −0.5 eV, mTASK +0.4 and +0.5, LAK −0.2 and −2.4, HLE17 −0.3 and −1.7, and r²SCAN −0.6 and −2.5. All were low for oxides with empty d shells, and TASK averaged −0.7 in oxides and fluorides. VASP gives the levels, and our own scripts find the band edges. Any check in GPAW calls Libxc through a wrapper of our own for LAK and HLE17, and makes some of its PAW files afresh.", "caveats": ["With Tl, Pb or Bi, TASK's gaps lay 0.9 eV over the measured ones on average in our 15 tests, partly for want of spin–orbit coupling."]}, "notes": ["With Tl, Pb or Bi, TASK's gaps lay 0.9 eV over the measured ones on average in our 15 tests, partly for want of spin–orbit coupling."], "values": {"band_gap_in_TASK_in_eV": 3.37, "excess_of_the_least_direct_gap_over_the_band_gap_in_TASK_in_eV": 0.22}, "structure": {"origin_choice": 2, "cell": {"a": 3.919, "c": 8.161}, "sites": [["Bi", "2c", 0.25, 0.25, 0.1525], ["O", "2a", 0.75, 0.25, 0], ["Br", "2c", 0.25, 0.25, 0.6576]], "relaxed_in": "r²SCAN+rVV10", "starting_structure": "a measured one from the Crystallography Open Database"}, "notes_on_the_results": {"notes": ["Band gap in TASK, by VASP, on the structure that r²SCAN+rVV10 gave: 3.37 eV, indirect, from a point near k = (0.4, 0, 0.5) to Z. The least direct gap is 3.59 eV, at Z. Here k is in the reciprocal axes of the conventional cell.", "Band gap in r²SCAN+rVV10 itself, by our DFT code in the ground state: 2.51 eV, indirect, from a point near k = (0.4, 0, 0.5) to Z."]}, "run_times": {"this_calculation": ["VASP, TASK ground state and band-edge search (6 atoms, 64 k-points): 81 s on 16 vCPUs (AMD EPYC)."]}}